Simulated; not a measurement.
{"subject": "A step of wet etching: the Si–N bond of SiF₃–NHSiH₃, attacked in water by HF₂⁻, with 6 further water molecules", "context": "The cluster is a free molecule that stands for one site of silicon nitride, with no lattice to hold it. The etchant is met in buffered and dilute HF. Clusters and etchants are crossed systematically, so this needn't be a workable etch, and one step's rate isn't a film's etch rate.", "cluster_smiles": "F[Si:1](F)(F)[NH:2][SiH3]", "etchant_smiles": "[F-:3].F", "numbered_atoms": "1 is the centre, 2 leaves it, and 3 or an atom like it attacks. Protons on N, O, S and halogens are free to move, so the names are of the starting forms.", "total_charge": -1, "method": {"search": "A learned potential (OrbMol-v2), with a correction for the solvent that we fitted to DFT, searched at random for the complexes, intermediates and saddles, with protons passing directly or by way of the other molecules. It kept only paths on which the named etchant breaks the named bond, though a water may bind the centre too, and which leave the cluster's other bonds whole. So an attack by another of the molecules, on another bond or on a capping group may be faster. Most of that search ran on a quicker network that we taught to copy the potential, which then refined the lowest. All structures are closed shells, so no path by way of radicals, or of the solid's own electrons and holes, was searched.", "structures_and_vibrations": "B3LYP-D4 in PySCF, in a C-PCM continuum of water with SMD's radii (but at least 2 Å for metals), then converged the lowest candidates, followed each saddle downhill to both its ends by relaxations in short steps, and gave the vibrations, by differences of its forces. Its basis is def2-SVP on H to F, and def2-TZVP on heavier atoms without the main groups' f functions, with diffuse functions on N, chalcogens and halogens. Every structure, vibration and energy here is from DFT or beyond. ", "energies": "Final energies are single points by PySCF, in the def2-TZVPD basis with density fitting, in SMD's continuum of water at 25 °C, with SMD18's radii for Br and I and at least 2 Å for each metal. Elements past Kr have def2's scalar-relativistic core potentials, and there is no other relativity, no spin–orbit coupling and no counterpoise correction. The second continuum is C-PCM, with 1.2 times the van der Waals radii (1.32 Å for H, and at least 2.4 Å for metals) and no surface tensions. The values in a vacuum are on the same structures. There most ions with two or more negative charges don't bind their last electrons, which only the basis holds in. CCSD(T) is a composite estimate of its basis limit in a vacuum, with ωB97M-V's solvation energy added: Hartree–Fock in quadruple zeta, MP2's correlation extrapolated from triple and quadruple zeta (both by PySCF), and Psi4's DLPNO-CCSD(T) less its local MP2 in triple zeta, with its normal cut-offs, but for a tight one on pairs and looser ones on triples. The bases are jun-cc-pV(n+d)Z for H, B to F and Al to Cl, cc-pwCVnZ for the d block, and aug-cc-pwCVnZ less its highest diffuse shell for the heavier p block, with core potentials from Cu on. The d block's outer cores and the heavier p block's d shells are correlated, and other cores are frozen. On 14 small reactions of ours, the local approximation was 0.014 eV (0.6% of their mean size) from canonical CCSD(T) on average, and at most 0.04 eV (3%), and bound every complex a little too weakly.", "charges_and_bond_orders": "Charges, Wiberg's bond orders (both in intrinsic atomic orbitals) and frontier levels are ωB97M-V's in SMD. Atoms are numbered by their lines in that point's own structure, and angles are in degrees.", "free_energies": "A free energy adds to each method's energy the zero-point and thermal terms of a rigid rotor and harmonic oscillator, with Grimme's free-rotor entropy for soft modes, at 1 mol/L. Each state is the lowest arrangement that was found for it, with no symmetry number or entropy of conformers, so values are for one bond. Changes of conformer and of hydrogen bonds, the moves of protons away from an intermediate's centre or within the reactants' and products' complexes, and a metal's uptake of water are all taken to be fast.", "barriers_and_rates": "The barrier is the largest rise in free energy along the path, from the separate reactants, their complex, or any intermediate that is reached before that rise's top. B3LYP-D4, with estimated thermal terms, judges which minima off the path are so reached. But where such a minimum seemed deep enough to raise the barrier, and its way in lay within about 30 kJ/mol of that top, ωB97M-V at 25 °C settles it for all methods. Every method's barrier is along the path that is lowest by ωB97M-V, which needn't be its own lowest. Rates are Eyring's, with no tunnelling or recrossing. The continuum is that of pure water at 25 °C at every temperature, which is a rough stand-in for a hot or concentrated bath, and its own entropy is counted in the energy. Bringing molecules together costs a gas's entropy here, so a barrier from the separate reactants probably grows too fast with temperature, by roughly 15 kJ/mol in 100 K, and these rates give no reliable activation energy."}, "known_errors": "These calculations missed their check against measurements, in every method. On 31 measured rates of molecules in water, ωB97M-V's barriers are 13 kJ/mol (17%) off on average, which is over a hundredfold in rate. It orders 49 of 53 clearly different pairs of molecules' rates rightly, but its differences are about as far off as the measured ones are large. Against 19 etch rates of Si, Ge and their compounds, each taken as one site's barrier, it's 27 kJ/mol (30%) off, and orders only 16 of 21 clear pairs rightly, so it doesn't predict selectivities. Its 22 activation energies are 30 kJ/mol (51%) too low on average. No molecule tested an oxidation, fluoride's attack on Si, or any bond of Si or Ge but Si–O, and nothing tested HfO₂, ZrO₂, a low-k film or any III–V compound but AlN. For Si–N bonds, ωB97M-V's barriers are 38 kJ/mol (40%) too low on average against six etch rates of silicon nitride, and they wrongly make it faster than silica in dilute HF. In our own tests, three new searches in place of the one, with an earlier and less thorough way of following them up, moved 102 barriers by 4 kJ/mol (6%) on average, 13 of them by over 10, and by at most 26. Converging and vibrating the structures again in a triple-zeta basis on every atom moved 21 smaller cases' barriers by 1.2 kJ/mol (1.4%) on average, and by at most 4. The forces leave out the grid's response. Adding it, on a finer grid, moved 34 structures' free energies by 0.3 kJ/mol on average (0.4% of a typical barrier), and by at most 3.", "separate_reactants": {"about": "The zero of every level is the cluster alone at 1 mol/L, and the etchant together with its waters at 1 mol/L, each in the continuum.", "cluster": {"centre": "Si2", "centre's_charge": 2.09, "centre's_neighbours": [{"atoms": "Si2–N5", "group": "NH(Si), which leaves", "length_ang": 1.665, "bond_order": 0.86, "charge": -1.22, "hydrogen_bonds_accepted": 0}, {"atoms": "Si2–F1", "group": "F", "length_ang": 1.595, "bond_order": 0.65, "charge": -0.57, "hydrogen_bonds_accepted": 0, "angle_from_the_leaving_atom": 115}, {"atoms": "Si2–F3", "group": "F", "length_ang": 1.59, "bond_order": 0.65, "charge": -0.57, "hydrogen_bonds_accepted": 0, "angle_from_the_leaving_atom": 111}, {"atoms": "Si2–F4", "group": "F", "length_ang": 1.592, "bond_order": 0.65, "charge": -0.57, "hydrogen_bonds_accepted": 0, "angle_from_the_leaving_atom": 113}], "highest_filled_eV": -10.574, "lowest_empty_eV": 0.729, "imaginary_modes_counted_as_real_per_cm": ["52i"]}, "etchant_with_its_waters": {"molecules": "HF₂⁻ + 6 H₂O", "highest_filled_eV": -11.17}}, "mechanism": "associative: the centre takes a new group, and the bond breaks afterwards", "lowest_path_found": [{"point": "the reactants' complex", "molecules": "Si₂H₄NF₃ + F⁻ + HF + 6 H₂O", "free_energy_at_25_C_kJ_per_mol": {"PBE0-D3(BJ)": 30.6, "r²SCAN-D4": 29.5, "LC-ωPBE-D3(BJ)": 30.2}, "centre": "Si2", "centre's_charge": 2.07, "centre's_neighbours": [{"atoms": "Si2–N5", "group": "NH(Si), which leaves", "length_ang": 1.658, "bond_order": 0.88, "charge": -1.23, "hydrogen_bonds_accepted": 0}, {"atoms": "Si2–F1", "group": "F", "length_ang": 1.596, "bond_order": 0.65, "charge": -0.57, "hydrogen_bonds_accepted": 0, "angle_from_the_leaving_atom": 114}, {"atoms": "Si2–F3", "group": "F", "length_ang": 1.596, "bond_order": 0.65, "charge": -0.57, "hydrogen_bonds_accepted": 0, "angle_from_the_leaving_atom": 116}, {"atoms": "Si2–F4", "group": "F", "length_ang": 1.593, "bond_order": 0.65, "charge": -0.57, "hydrogen_bonds_accepted": 0, "angle_from_the_leaving_atom": 111}]}, {"point": "saddle 1", "what": "Between the two ends of its descents, Si2–O10 forms.", "unstable_mode_per_cm": "18i", "that_mode_mostly_changes": ["Si2–O10"], "free_energy_at_25_C_kJ_per_mol": {"PBE0-D3(BJ)": 32.7, "r²SCAN-D4": 35.8, "LC-ωPBE-D3(BJ)": 25.0}, "note": "By ωB97M-V, with the thermal terms, it lies under a neighbouring minimum, and so is no barrier from that side.", "centre": "Si2", "centre's_charge": 2.06, "centre's_neighbours": [{"atoms": "Si2–N5", "group": "NH(Si), which leaves", "length_ang": 1.663, "bond_order": 0.87, "charge": -1.2, "hydrogen_bonds_accepted": 0}, {"atoms": "Si2–F1", "group": "F", "length_ang": 1.599, "bond_order": 0.64, "charge": -0.56, "hydrogen_bonds_accepted": 0, "angle_from_the_leaving_atom": 116}, {"atoms": "Si2–F3", "group": "F", "length_ang": 1.591, "bond_order": 0.66, "charge": -0.56, "hydrogen_bonds_accepted": 0, "angle_from_the_leaving_atom": 114}, {"atoms": "Si2–F4", "group": "F", "length_ang": 1.593, "bond_order": 0.65, "charge": -0.57, "hydrogen_bonds_accepted": 0, "angle_from_the_leaving_atom": 110}, {"atoms": "Si2–O10", "group": "OH₂", "length_ang": 3.37, "bond_order": 0, "charge": -0.81, "hydrogen_bonds_accepted": 1, "angle_from_the_leaving_atom": 75}]}, {"point": "intermediate 1", "what": "an adduct", "molecules": "Si₂H₆NOF₃ + HF₂⁻ + 5 H₂O", "free_energy_at_25_C_kJ_per_mol": {"PBE0-D3(BJ)": 4.6, "r²SCAN-D4": 2.3, "LC-ωPBE-D3(BJ)": 2.2}, "centre": "Si2", "centre's_charge": 1.98, "centre's_neighbours": [{"atoms": "Si2–N5", "group": "NH(Si), which leaves", "length_ang": 1.726, "bond_order": 0.76, "charge": -1.19, "hydrogen_bonds_accepted": 1}, {"atoms": "Si2–F1", "group": "F", "length_ang": 1.696, "bond_order": 0.49, "charge": -0.64, "hydrogen_bonds_accepted": 0, "angle_from_the_leaving_atom": 91}, {"atoms": "Si2–F3", "group": "F", "length_ang": 1.637, "bond_order": 0.6, "charge": -0.6, "hydrogen_bonds_accepted": 0, "angle_from_the_leaving_atom": 122}, {"atoms": "Si2–F4", "group": "F", "length_ang": 1.686, "bond_order": 0.52, "charge": -0.65, "hydrogen_bonds_accepted": 0, "angle_from_the_leaving_atom": 93}, {"atoms": "Si2–O10", "group": "OH₂", "length_ang": 1.731, "bond_order": 0.56, "charge": -0.73, "hydrogen_bonds_accepted": 0, "angle_from_the_leaving_atom": 124}]}, {"point": "saddle 2", "what": "Between the two ends of its descents, H20 moves from O9 to O12, H21 moves from O14 to O9, H23 moves from O10 to O14 and H31 moves from F8 to F7.", "unstable_mode_per_cm": "455i", "that_mode_mostly_changes": ["O10–H23", "O14–H23"], "free_energy_at_25_C_kJ_per_mol": {"PBE0-D3(BJ)": 6.6, "r²SCAN-D4": 0.2, "LC-ωPBE-D3(BJ)": 5.3}, "centre": "Si2", "centre's_charge": 1.97, "centre's_neighbours": [{"atoms": "Si2–N5", "group": "NH(Si), which leaves", "length_ang": 1.731, "bond_order": 0.74, "charge": -1.19, "hydrogen_bonds_accepted": 1}, {"atoms": "Si2–F1", "group": "F", "length_ang": 1.721, "bond_order": 0.47, "charge": -0.62, "hydrogen_bonds_accepted": 1, "angle_from_the_leaving_atom": 90}, {"atoms": "Si2–F3", "group": "F", "length_ang": 1.64, "bond_order": 0.6, "charge": -0.6, "hydrogen_bonds_accepted": 0, "angle_from_the_leaving_atom": 121}, {"atoms": "Si2–F4", "group": "F", "length_ang": 1.695, "bond_order": 0.51, "charge": -0.65, "hydrogen_bonds_accepted": 0, "angle_from_the_leaving_atom": 92}, {"atoms": "Si2–O10", "group": "OH", "length_ang": 1.7, "bond_order": 0.62, "charge": -0.8, "hydrogen_bonds_accepted": 1, "angle_from_the_leaving_atom": 124}], "other_changing_bonds": [{"atoms": "F7–H31", "length_ang": 1.119, "bond_order": 0.43}, {"atoms": "F8–H31", "length_ang": 1.167, "bond_order": 0.39}, {"atoms": "O9–H21", "length_ang": 1.523, "bond_order": 0.2}, {"atoms": "O10–H23", "length_ang": 1.239, "bond_order": 0.38}, {"atoms": "O14–H21", "length_ang": 1.034, "bond_order": 0.64}, {"atoms": "O14–H23", "length_ang": 1.174, "bond_order": 0.45}]}, {"point": "intermediate 2", "what": "an adduct", "molecules": "Si₂H₅NOF₃⁻ + HF₂⁻ + H₃O⁺ + 4 H₂O", "free_energy_at_25_C_kJ_per_mol": {"PBE0-D3(BJ)": 0.6, "r²SCAN-D4": -5.2, "LC-ωPBE-D3(BJ)": 0.9}, "centre": "Si2", "centre's_charge": 1.95, "centre's_neighbours": [{"atoms": "Si2–N5", "group": "NH(Si), which leaves", "length_ang": 1.742, "bond_order": 0.72, "charge": -1.19, "hydrogen_bonds_accepted": 1}, {"atoms": "Si2–F1", "group": "F", "length_ang": 1.741, "bond_order": 0.45, "charge": -0.62, "hydrogen_bonds_accepted": 1, "angle_from_the_leaving_atom": 89}, {"atoms": "Si2–F3", "group": "F", "length_ang": 1.645, "bond_order": 0.59, "charge": -0.61, "hydrogen_bonds_accepted": 0, "angle_from_the_leaving_atom": 120}, {"atoms": "Si2–F4", "group": "F", "length_ang": 1.708, "bond_order": 0.5, "charge": -0.66, "hydrogen_bonds_accepted": 0, "angle_from_the_leaving_atom": 91}, {"atoms": "Si2–O10", "group": "OH", "length_ang": 1.669, "bond_order": 0.7, "charge": -0.89, "hydrogen_bonds_accepted": 1, "angle_from_the_leaving_atom": 124}]}, {"point": "saddle 3", "what": "Between the two ends of its descents, H26 moves from F8 to F7 and H27 moves from O14 to N5.", "unstable_mode_per_cm": "980i", "that_mode_mostly_changes": ["N5–H27", "O14–H27"], "free_energy_at_25_C_kJ_per_mol": {"PBE0-D3(BJ)": 4.0, "r²SCAN-D4": 0.9, "LC-ωPBE-D3(BJ)": 1.1}, "centre": "Si2", "centre's_charge": 1.97, "centre's_neighbours": [{"atoms": "Si2–N5", "group": "NH(Si), which leaves", "length_ang": 1.793, "bond_order": 0.62, "charge": -1.08, "hydrogen_bonds_accepted": 1}, {"atoms": "Si2–F1", "group": "F", "length_ang": 1.711, "bond_order": 0.49, "charge": -0.64, "hydrogen_bonds_accepted": 0, "angle_from_the_leaving_atom": 89}, {"atoms": "Si2–F3", "group": "F", "length_ang": 1.638, "bond_order": 0.6, "charge": -0.6, "hydrogen_bonds_accepted": 0, "angle_from_the_leaving_atom": 119}, {"atoms": "Si2–F4", "group": "F", "length_ang": 1.71, "bond_order": 0.49, "charge": -0.62, "hydrogen_bonds_accepted": 1, "angle_from_the_leaving_atom": 91}, {"atoms": "Si2–O11", "group": "OH", "length_ang": 1.656, "bond_order": 0.73, "charge": -0.89, "hydrogen_bonds_accepted": 1, "angle_from_the_leaving_atom": 121}], "other_changing_bonds": [{"atoms": "N5–H27", "length_ang": 1.307, "bond_order": 0.41}, {"atoms": "F7–H26", "length_ang": 1.18, "bond_order": 0.37}, {"atoms": "F8–H26", "length_ang": 1.107, "bond_order": 0.44}, {"atoms": "O14–H27", "length_ang": 1.215, "bond_order": 0.42}]}, {"point": "intermediate 3", "what": "an adduct", "molecules": "Si₂H₆NOF₃ + HF₂⁻ + 5 H₂O", "free_energy_at_25_C_kJ_per_mol": {"PBE0-D3(BJ)": -6.7, "r²SCAN-D4": -7.5, "LC-ωPBE-D3(BJ)": -11.9}, "centre": "Si2", "centre's_charge": 2.0, "centre's_neighbours": [{"atoms": "Si2–N5", "group": "NH₂(Si), which leaves", "length_ang": 1.947, "bond_order": 0.45, "charge": -0.95, "hydrogen_bonds_accepted": 0}, {"atoms": "Si2–F1", "group": "F", "length_ang": 1.686, "bond_order": 0.54, "charge": -0.61, "hydrogen_bonds_accepted": 1, "angle_from_the_leaving_atom": 177}, {"atoms": "Si2–F3", "group": "F", "length_ang": 1.631, "bond_order": 0.6, "charge": -0.6, "hydrogen_bonds_accepted": 0, "angle_from_the_leaving_atom": 88}, {"atoms": "Si2–F4", "group": "F", "length_ang": 1.632, "bond_order": 0.6, "charge": -0.6, "hydrogen_bonds_accepted": 0, "angle_from_the_leaving_atom": 87}, {"atoms": "Si2–O11", "group": "OH", "length_ang": 1.64, "bond_order": 0.74, "charge": -0.91, "hydrogen_bonds_accepted": 1, "angle_from_the_leaving_atom": 88}]}, {"point": "saddle 4", "what": "Between the two ends of its descents, Si2–F7 forms.", "unstable_mode_per_cm": "82i", "that_mode_mostly_changes": ["Si2–F7"], "free_energy_at_25_C_kJ_per_mol": {"PBE0-D3(BJ)": 21.7, "r²SCAN-D4": 12.6, "LC-ωPBE-D3(BJ)": 11.4}, "centre": "Si2", "centre's_charge": 1.96, "centre's_neighbours": [{"atoms": "Si2–N5", "group": "NH₂(Si), which leaves", "length_ang": 1.909, "bond_order": 0.5, "charge": -0.94, "hydrogen_bonds_accepted": 0}, {"atoms": "Si2–F1", "group": "F", "length_ang": 1.641, "bond_order": 0.57, "charge": -0.61, "hydrogen_bonds_accepted": 0, "angle_from_the_leaving_atom": 97}, {"atoms": "Si2–F3", "group": "F", "length_ang": 1.675, "bond_order": 0.53, "charge": -0.62, "hydrogen_bonds_accepted": 0, "angle_from_the_leaving_atom": 86}, {"atoms": "Si2–F4", "group": "F", "length_ang": 1.685, "bond_order": 0.52, "charge": -0.62, "hydrogen_bonds_accepted": 0, "angle_from_the_leaving_atom": 85}, {"atoms": "Si2–F7", "group": "F", "length_ang": 2.547, "bond_order": 0.11, "charge": -0.6, "hydrogen_bonds_accepted": 3, "angle_from_the_leaving_atom": 75}, {"atoms": "Si2–O10", "group": "OH", "length_ang": 1.664, "bond_order": 0.74, "charge": -0.93, "hydrogen_bonds_accepted": 0, "angle_from_the_leaving_atom": 157}]}, {"point": "intermediate 4", "what": "an adduct", "molecules": "Si₂H₆NOF₄⁻ + HF + 5 H₂O", "free_energy_at_25_C_kJ_per_mol": {"PBE0-D3(BJ)": -40.4, "r²SCAN-D4": -48.1, "LC-ωPBE-D3(BJ)": -52.0}, "centre": "Si2", "centre's_charge": 1.96, "centre's_neighbours": [{"atoms": "Si2–N5", "group": "NH₂(Si), which leaves", "length_ang": 1.966, "bond_order": 0.43, "charge": -0.93, "hydrogen_bonds_accepted": 0}, {"atoms": "Si2–F1", "group": "F", "length_ang": 1.683, "bond_order": 0.54, "charge": -0.64, "hydrogen_bonds_accepted": 0, "angle_from_the_leaving_atom": 177}, {"atoms": "Si2–F3", "group": "F", "length_ang": 1.697, "bond_order": 0.5, "charge": -0.63, "hydrogen_bonds_accepted": 0, "angle_from_the_leaving_atom": 89}, {"atoms": "Si2–F4", "group": "F", "length_ang": 1.705, "bond_order": 0.49, "charge": -0.61, "hydrogen_bonds_accepted": 1, "angle_from_the_leaving_atom": 88}, {"atoms": "Si2–F7", "group": "F", "length_ang": 1.713, "bond_order": 0.49, "charge": -0.62, "hydrogen_bonds_accepted": 1, "angle_from_the_leaving_atom": 86}, {"atoms": "Si2–O13", "group": "OH", "length_ang": 1.77, "bond_order": 0.52, "charge": -0.83, "hydrogen_bonds_accepted": 1, "angle_from_the_leaving_atom": 90}]}, {"point": "saddle 5", "what": "Between the two ends of its descents, Si2–N5 breaks and H29 moves from O11 to F8.", "unstable_mode_per_cm": "83i", "that_mode_mostly_changes": ["Si2–N5"], "free_energy_at_25_C_kJ_per_mol": {"PBE0-D3(BJ)": -15.9, "r²SCAN-D4": -26.8, "LC-ωPBE-D3(BJ)": -22.9}, "centre": "Si2", "centre's_charge": 2.02, "centre's_neighbours": [{"atoms": "Si2–N5", "group": "NH₂(Si), which leaves", "length_ang": 2.955, "bond_order": 0.07, "charge": -1.0, "hydrogen_bonds_accepted": 0}, {"atoms": "Si2–F1", "group": "F", "length_ang": 1.706, "bond_order": 0.5, "charge": -0.61, "hydrogen_bonds_accepted": 1, "angle_from_the_leaving_atom": 82}, {"atoms": "Si2–F3", "group": "F", "length_ang": 1.649, "bond_order": 0.58, "charge": -0.61, "hydrogen_bonds_accepted": 0, "angle_from_the_leaving_atom": 73}, {"atoms": "Si2–F4", "group": "F", "length_ang": 1.638, "bond_order": 0.58, "charge": -0.61, "hydrogen_bonds_accepted": 0, "angle_from_the_leaving_atom": 174}, {"atoms": "Si2–F7", "group": "F", "length_ang": 1.7, "bond_order": 0.51, "charge": -0.61, "hydrogen_bonds_accepted": 1, "angle_from_the_leaving_atom": 92}, {"atoms": "Si2–O13", "group": "OH", "length_ang": 1.67, "bond_order": 0.69, "charge": -0.89, "hydrogen_bonds_accepted": 1, "angle_from_the_leaving_atom": 75}], "other_changing_bonds": [{"atoms": "F8–H29", "length_ang": 1.09, "bond_order": 0.46}, {"atoms": "O11–H29", "length_ang": 1.27, "bond_order": 0.37}]}, {"point": "the products' complex", "molecules": "SiHOF₄⁻ + SiH₆N⁺ + F⁻ + 5 H₂O", "free_energy_at_25_C_kJ_per_mol": {"PBE0-D3(BJ)": -46.7, "r²SCAN-D4": -51.2, "LC-ωPBE-D3(BJ)": -51.2}, "centre": "Si2", "centre's_charge": 2.03, "centre's_neighbours": [{"atoms": "Si2–N5", "group": "NH₃(Si), which leaves", "length_ang": 3.789, "bond_order": 0, "charge": -0.81, "hydrogen_bonds_accepted": 0}, {"atoms": "Si2–F1", "group": "F", "length_ang": 1.65, "bond_order": 0.57, "charge": -0.6, "hydrogen_bonds_accepted": 1}, {"atoms": "Si2–F3", "group": "F", "length_ang": 1.706, "bond_order": 0.51, "charge": -0.63, "hydrogen_bonds_accepted": 1}, {"atoms": "Si2–F4", "group": "F", "length_ang": 1.638, "bond_order": 0.59, "charge": -0.6, "hydrogen_bonds_accepted": 0}, {"atoms": "Si2–F7", "group": "F", "length_ang": 1.696, "bond_order": 0.51, "charge": -0.64, "hydrogen_bonds_accepted": 0}, {"atoms": "Si2–O14", "group": "OH", "length_ang": 1.644, "bond_order": 0.74, "charge": -0.92, "hydrogen_bonds_accepted": 1}]}], "barrier": {"at_25_C_kJ_per_mol": {"PBE0-D3(BJ)": 32.7, "r²SCAN-D4": 35.8, "LC-ωPBE-D3(BJ)": 32.9}, "range_over_the_methods_kJ_per_mol": 10.0, "the_same_rise_by_the_structures'_B3LYP-D4_kJ_per_mol": 24.9}, "another_path": {"mechanism": "associative: the centre takes a new group, and the bond breaks afterwards", "points": ["the reactants' complex", "saddle 1", "intermediate 1", "saddle 2", "intermediate 2", "saddle 3", "intermediate 3", "saddle 4", "intermediate 4", {"point": "saddle 6", "what": "Between the two ends of its descents, H24 moves from O11 to O13.", "unstable_mode_per_cm": "339i", "that_mode_mostly_changes": ["O13–H24", "O11–H24"], "free_energy_at_25_C_kJ_per_mol": {"PBE0-D3(BJ)": -35.9, "r²SCAN-D4": -47.7, "LC-ωPBE-D3(BJ)": -46.6}, "centre": "Si2", "centre's_charge": 1.96, "centre's_neighbours": [{"atoms": "Si2–N5", "group": "NH₂(Si), which leaves", "length_ang": 1.985, "bond_order": 0.41, "charge": -0.93, "hydrogen_bonds_accepted": 0}, {"atoms": "Si2–F1", "group": "F", "length_ang": 1.718, "bond_order": 0.48, "charge": -0.62, "hydrogen_bonds_accepted": 1, "angle_from_the_leaving_atom": 87}, {"atoms": "Si2–F3", "group": "F", "length_ang": 1.704, "bond_order": 0.5, "charge": -0.63, "hydrogen_bonds_accepted": 0, "angle_from_the_leaving_atom": 87}, {"atoms": "Si2–F4", "group": "F", "length_ang": 1.683, "bond_order": 0.54, "charge": -0.64, "hydrogen_bonds_accepted": 0, "angle_from_the_leaving_atom": 178}, {"atoms": "Si2–F7", "group": "F", "length_ang": 1.69, "bond_order": 0.51, "charge": -0.65, "hydrogen_bonds_accepted": 0, "angle_from_the_leaving_atom": 88}, {"atoms": "Si2–O13", "group": "OH", "length_ang": 1.769, "bond_order": 0.53, "charge": -0.83, "hydrogen_bonds_accepted": 1, "angle_from_the_leaving_atom": 89}], "other_changing_bonds": [{"atoms": "O11–H24", "length_ang": 1.142, "bond_order": 0.49}, {"atoms": "O13–H24", "length_ang": 1.29, "bond_order": 0.35}]}, {"point": "intermediate 5", "what": "an adduct", "molecules": "Si₂H₇NOF₄ + F⁻ + 5 H₂O", "free_energy_at_25_C_kJ_per_mol": {"PBE0-D3(BJ)": -46.6, "r²SCAN-D4": -55.9, "LC-ωPBE-D3(BJ)": -55.8}, "centre": "Si2", "centre's_charge": 1.97, "centre's_neighbours": [{"atoms": "Si2–N5", "group": "NH₂(Si), which leaves", "length_ang": 1.95, "bond_order": 0.44, "charge": -0.95, "hydrogen_bonds_accepted": 0}, {"atoms": "Si2–F1", "group": "F", "length_ang": 1.683, "bond_order": 0.54, "charge": -0.64, "hydrogen_bonds_accepted": 0, "angle_from_the_leaving_atom": 179}, {"atoms": "Si2–F3", "group": "F", "length_ang": 1.686, "bond_order": 0.51, "charge": -0.65, "hydrogen_bonds_accepted": 0, "angle_from_the_leaving_atom": 88}, {"atoms": "Si2–F4", "group": "F", "length_ang": 1.695, "bond_order": 0.51, "charge": -0.63, "hydrogen_bonds_accepted": 0, "angle_from_the_leaving_atom": 89}, {"atoms": "Si2–F8", "group": "F", "length_ang": 1.688, "bond_order": 0.51, "charge": -0.65, "hydrogen_bonds_accepted": 0, "angle_from_the_leaving_atom": 88}, {"atoms": "Si2–O12", "group": "OH₂", "length_ang": 1.832, "bond_order": 0.45, "charge": -0.73, "hydrogen_bonds_accepted": 0, "angle_from_the_leaving_atom": 89}]}, {"point": "saddle 7", "what": "Between the two ends of its descents, Si2–N5 breaks and H24 moves from O13 to O11.", "unstable_mode_per_cm": "69i", "that_mode_mostly_changes": ["Si2–N5"], "free_energy_at_25_C_kJ_per_mol": {"PBE0-D3(BJ)": -14.6, "r²SCAN-D4": -25.4, "LC-ωPBE-D3(BJ)": -21.0}, "centre": "Si2", "centre's_charge": 2.03, "centre's_neighbours": [{"atoms": "Si2–N5", "group": "NH₂(Si), which leaves", "length_ang": 3.09, "bond_order": 0.05, "charge": -1.02, "hydrogen_bonds_accepted": 0}, {"atoms": "Si2–F1", "group": "F", "length_ang": 1.687, "bond_order": 0.53, "charge": -0.64, "hydrogen_bonds_accepted": 0, "angle_from_the_leaving_atom": 85}, {"atoms": "Si2–F3", "group": "F", "length_ang": 1.654, "bond_order": 0.58, "charge": -0.61, "hydrogen_bonds_accepted": 0, "angle_from_the_leaving_atom": 72}, {"atoms": "Si2–F4", "group": "F", "length_ang": 1.64, "bond_order": 0.58, "charge": -0.61, "hydrogen_bonds_accepted": 0, "angle_from_the_leaving_atom": 176}, {"atoms": "Si2–F7", "group": "F", "length_ang": 1.685, "bond_order": 0.53, "charge": -0.64, "hydrogen_bonds_accepted": 0, "angle_from_the_leaving_atom": 86}, {"atoms": "Si2–O13", "group": "OH", "length_ang": 1.683, "bond_order": 0.66, "charge": -0.87, "hydrogen_bonds_accepted": 1, "angle_from_the_leaving_atom": 75}], "other_changing_bonds": [{"atoms": "O11–H24", "length_ang": 1.039, "bond_order": 0.63}, {"atoms": "O13–H24", "length_ang": 1.491, "bond_order": 0.2}]}, "the products' complex"], "barrier_at_25_C_kJ_per_mol": {"PBE0-D3(BJ)": 32.7, "r²SCAN-D4": 35.8, "LC-ωPBE-D3(BJ)": 34.7}}, "other_minima": [{"point": "intermediate 6", "what": "an adduct", "molecules": "Si₂H₈NO₂F₃ + HF + F⁻ + 4 H₂O", "free_energy_at_25_C_kJ_per_mol": {"PBE0-D3(BJ)": -6.5, "r²SCAN-D4": -13.6, "LC-ωPBE-D3(BJ)": -18.3}, "centre": "Si2", "centre's_charge": 1.94, "centre's_neighbours": [{"atoms": "Si2–N5", "group": "NH₂(Si), which leaves", "length_ang": 1.964, "bond_order": 0.43, "charge": -0.95, "hydrogen_bonds_accepted": 0}, {"atoms": "Si2–F1", "group": "F", "length_ang": 1.684, "bond_order": 0.53, "charge": -0.64, "hydrogen_bonds_accepted": 0, "angle_from_the_leaving_atom": 178}, {"atoms": "Si2–F3", "group": "F", "length_ang": 1.691, "bond_order": 0.52, "charge": -0.64, "hydrogen_bonds_accepted": 0, "angle_from_the_leaving_atom": 87}, {"atoms": "Si2–F4", "group": "F", "length_ang": 1.697, "bond_order": 0.51, "charge": -0.63, "hydrogen_bonds_accepted": 0, "angle_from_the_leaving_atom": 89}, {"atoms": "Si2–O10", "group": "OH", "length_ang": 1.765, "bond_order": 0.53, "charge": -0.83, "hydrogen_bonds_accepted": 1, "angle_from_the_leaving_atom": 89}, {"atoms": "Si2–O11", "group": "OH₂", "length_ang": 1.806, "bond_order": 0.47, "charge": -0.73, "hydrogen_bonds_accepted": 0, "angle_from_the_leaving_atom": 89}]}], "ways_into_side_wells": [{"from": "intermediate 3", "to": "an adduct", "point": "saddle 8", "what": "Between the two ends of its descents, Si2–O11 forms and H22 moves from F7 to O10.", "unstable_mode_per_cm": "77i", "that_mode_mostly_changes": ["Si2–O11"], "free_energy_at_25_C_kJ_per_mol": {"PBE0-D3(BJ)": 34.3, "r²SCAN-D4": 25.3, "LC-ωPBE-D3(BJ)": 25.4}, "centre": "Si2", "centre's_charge": 1.99, "centre's_neighbours": [{"atoms": "Si2–N5", "group": "NH₂(Si), which leaves", "length_ang": 1.936, "bond_order": 0.47, "charge": -0.96, "hydrogen_bonds_accepted": 0}, {"atoms": "Si2–F1", "group": "F", "length_ang": 1.629, "bond_order": 0.59, "charge": -0.6, "hydrogen_bonds_accepted": 0, "angle_from_the_leaving_atom": 92}, {"atoms": "Si2–F3", "group": "F", "length_ang": 1.647, "bond_order": 0.57, "charge": -0.59, "hydrogen_bonds_accepted": 0, "angle_from_the_leaving_atom": 86}, {"atoms": "Si2–F4", "group": "F", "length_ang": 1.662, "bond_order": 0.56, "charge": -0.62, "hydrogen_bonds_accepted": 0, "angle_from_the_leaving_atom": 172}, {"atoms": "Si2–O10", "group": "OH", "length_ang": 1.678, "bond_order": 0.67, "charge": -0.84, "hydrogen_bonds_accepted": 1, "angle_from_the_leaving_atom": 90}, {"atoms": "Si2–O11", "group": "OH₂", "length_ang": 3.021, "bond_order": 0.06, "charge": -0.81, "hydrogen_bonds_accepted": 0, "angle_from_the_leaving_atom": 92}], "other_changing_bonds": [{"atoms": "F7–H22", "length_ang": 1.007, "bond_order": 0.57}, {"atoms": "O10–H22", "length_ang": 1.425, "bond_order": 0.24}]}, {"from": "intermediate 3", "to": "intermediate 6", "point": "saddle 9", "what": "Between the two ends of its descents, Si2–O11 forms.", "unstable_mode_per_cm": "82i", "that_mode_mostly_changes": ["Si2–O11"], "free_energy_at_25_C_kJ_per_mol": {"PBE0-D3(BJ)": 14.6, "r²SCAN-D4": 7.7, "LC-ωPBE-D3(BJ)": 5.2}, "centre": "Si2", "centre's_charge": 1.98, "centre's_neighbours": [{"atoms": "Si2–N5", "group": "NH₂(Si), which leaves", "length_ang": 1.936, "bond_order": 0.46, "charge": -0.95, "hydrogen_bonds_accepted": 0}, {"atoms": "Si2–F1", "group": "F", "length_ang": 1.67, "bond_order": 0.56, "charge": -0.62, "hydrogen_bonds_accepted": 0, "angle_from_the_leaving_atom": 171}, {"atoms": "Si2–F3", "group": "F", "length_ang": 1.651, "bond_order": 0.56, "charge": -0.6, "hydrogen_bonds_accepted": 0, "angle_from_the_leaving_atom": 86}, {"atoms": "Si2–F4", "group": "F", "length_ang": 1.633, "bond_order": 0.58, "charge": -0.61, "hydrogen_bonds_accepted": 0, "angle_from_the_leaving_atom": 92}, {"atoms": "Si2–O10", "group": "OH", "length_ang": 1.66, "bond_order": 0.71, "charge": -0.89, "hydrogen_bonds_accepted": 1, "angle_from_the_leaving_atom": 87}, {"atoms": "Si2–O11", "group": "OH₂", "length_ang": 2.9, "bond_order": 0.07, "charge": -0.81, "hydrogen_bonds_accepted": 0, "angle_from_the_leaving_atom": 88}]}], "net_reaction": {"about": "That bond's reaction with the neutral reagent, between separate molecules in the continuum with no explicit water, each at 1 mol/L but for water, which is pure. Against eight measured equilibria, ωB97M-V's net reactions are 28 kJ/mol (109%) too favourable for the four in which HF replaces a borate's OH, and 6 (47%) off on average for the rest. Against the NBS tables (Wagman et al., J. Phys. Chem. Ref. Data 11, Suppl. 2, 1982), ωB97M-V in SMD hydrates a lone HF 14 kJ/mol (43%) too weakly, and a water 4 kJ/mol (16%) too strongly, which by itself makes the side with HF too high.", "smiles": "F + F[Si](F)(F)N[SiH3] >> F[Si](F)(F)F + N[SiH3]", "free_energy_at_25_C_kJ_per_mol": {"PBE0-D3(BJ)": -39.2, "r²SCAN-D4": -49.1, "LC-ωPBE-D3(BJ)": -36.0, "CCSD(T)": -45.0}}, "other_saddles_or_held_points": {"about": "These are the structures' own B3LYP-D4 energies, with no thermal terms, above the reactants' complex. None is on the paths above.", "list": [{"between": ["an adduct", "an adduct"], "is_a_saddle": true, "energy_kJ_per_mol": -52.0, "changing_bonds_ang": ["N–H 1.62", "O–H 1.15", "O–H 1.28", "O–H 1.04"]}, {"between": ["the products' complex", "an adduct"], "is_a_saddle": false, "energy_kJ_per_mol": -51.5, "changing_bonds_ang": ["Si–N 3.42"]}, {"between": ["intermediate 5", "an adduct"], "is_a_saddle": true, "energy_kJ_per_mol": -34.7, "changing_bonds_ang": ["Si–O 3.34"]}, {"between": ["an adduct", "an adduct"], "is_a_saddle": true, "energy_kJ_per_mol": -30.6, "changing_bonds_ang": ["N–H 1.24", "O–H 1.28"]}, {"between": ["an adduct", "an adduct"], "is_a_saddle": true, "energy_kJ_per_mol": -24.9, "changing_bonds_ang": ["Si–F 2.92"]}, {"between": ["an adduct", "an adduct"], "is_a_saddle": true, "energy_kJ_per_mol": -20.2, "changing_bonds_ang": ["Si–F 2.24", "F–H 1.09", "O–H 1.27"]}, {"between": ["an adduct", "an adduct"], "is_a_saddle": true, "energy_kJ_per_mol": -14.5, "changing_bonds_ang": ["Si–O 2.43", "F–H 1.14", "O–H 1.21"]}, {"between": ["intermediate 5", "an adduct"], "is_a_saddle": true, "energy_kJ_per_mol": -10.1, "changing_bonds_ang": ["N–H 1.29", "F–H 1.08", "O–H 1.23", "O–H 1.49", "O–H 1.04", "O–H 1.29"]}, {"between": ["the reactants' complex", "an adduct"], "is_a_saddle": true, "energy_kJ_per_mol": -1.2, "changing_bonds_ang": ["Si–F 2.98"]}]}, "starts_in_the_search": 7882, "doubts": ["Some of these results are doubtful; see the notes after them."], "series": ["Si–NHSiH₃, with NH₂ or F on the centre, in which what changes is the number of F groups on the centre", "Si–NHSiH₃, with OH or F on the centre, in which what changes is the number of F groups on the centre", "SiF–NHSiH₃, with F or NHSiH₃ on the centre, in which what changes is the number of NHSiH₃ groups on the centre", "SiF₃ bound to N, in which what changes is the group that leaves", "SiF₃ bound to SiH₃ through a bridge, in which what changes is the bridge", "SiF₃–NHSiH₃ with each etchant"], "structures_ang": {"the separate cluster": ["F -2.493 -0.786 0.443", "Si -0.960 -1.150 0.191", "F -0.866 -1.523 -1.352", "F -0.737 -2.488 1.025", "N 0.131 0.044 0.590", "Si 0.981 1.204 -0.412", "H 0.312 0.137 1.595", "H 0.671 2.580 0.040", "H 0.517 0.998 -1.800", "H 2.444 0.985 -0.320"], "the reactants' complex": ["F 0.922 1.343 -2.888", "Si -0.043 0.081 -3.049", "F 0.932 -1.166 -2.849", "F -0.472 0.034 -4.583", "N -1.366 0.124 -2.051", "Si -3.057 -0.160 -2.374", "F -0.805 0.587 0.631", "F 3.870 -0.753 2.028", "O 2.731 -0.366 -0.022", "O 1.385 1.960 0.137", "O 1.580 -1.801 3.100", "O -0.164 0.438 3.267", "O -3.139 1.828 0.825", "O 0.479 -1.765 0.499", "H -1.153 0.323 -1.050", "H -3.612 -1.036 -1.317", "H -3.167 -0.817 -3.697", "H -3.828 1.108 -2.396", "H 3.383 -0.557 1.099", "H 1.933 -0.959 0.057", "H 2.333 0.550 -0.002", "H 0.517 1.512 0.315", "H 1.288 2.356 -0.742", "H 2.480 -1.493 2.853", "H 1.705 -2.478 3.782", "H -0.423 0.515 2.322", "H 0.437 -0.335 3.287", "H -2.258 1.383 0.757", "H -3.161 2.443 0.078", "H 0.747 -1.946 1.424", "H -0.076 -0.951 0.559"], "saddle 1": ["F -1.804 1.489 1.657", "Si -0.858 2.126 0.536", "F -1.794 2.293 -0.740", "F -0.562 3.597 1.070", "N 0.567 1.320 0.239", "Si 2.187 1.603 0.835", "F 0.130 -2.125 0.835", "F -0.232 -4.438 1.117", "O 1.896 0.010 -2.802", "O -1.810 -0.910 -0.575", "O -0.254 -0.774 3.125", "O 2.246 -1.608 -0.652", "O -4.225 -0.084 0.378", "O -0.830 0.151 -2.935", "H 2.291 0.874 -2.614", "H 2.632 0.492 1.707", "H 2.149 2.863 1.608", "H 3.128 1.728 -0.302", "H -3.335 -0.366 0.054", "H 2.066 -0.533 -1.991", "H 0.160 0.149 -2.901", "H -1.085 -1.353 -0.081", "H -1.423 -0.575 -1.417", "H -0.105 -1.254 2.278", "H -0.902 -0.090 2.901", "H 1.473 -1.787 -0.059", "H 3.016 -1.541 -0.068", "H 0.471 0.469 -0.323", "H -4.037 0.639 0.994", "H -1.078 1.086 -2.871", "H -0.078 -3.449 0.996"], "intermediate 1": ["F -0.026 2.227 -1.022", "Si -1.209 1.817 0.122", "F -2.142 3.064 -0.387", "F -2.438 1.290 1.150", "N -0.081 2.000 1.415", "Si 1.500 2.721 1.308", "F -2.548 -1.685 0.038", "F -2.002 -2.021 2.286", "O 2.470 -0.379 -1.623", "O -1.425 0.347 -0.765", "O 0.519 -0.856 2.201", "O 1.613 -2.280 0.107", "O -0.627 -2.951 -1.461", "O 0.025 -0.453 -2.683", "H 2.604 0.441 -1.122", "H 2.426 1.882 0.509", "H 2.024 2.809 2.695", "H 1.491 4.086 0.725", "H -0.447 -2.216 -2.081", "H 2.230 -1.062 -0.938", "H 0.976 -0.350 -2.391", "H -1.948 -0.471 -0.404", "H -0.830 0.084 -1.569", "H -0.369 -1.251 2.319", "H 0.345 0.058 1.898", "H 0.828 -2.590 -0.403", "H 1.232 -1.777 0.868", "H -0.492 1.995 2.349", "H -1.368 -2.611 -0.915", "H -0.066 0.013 -3.529", "H -2.263 -1.883 1.305"], "saddle 2": ["F 0.249 2.084 -0.895", "Si -1.101 1.929 0.161", "F -1.711 3.321 -0.455", "F -2.469 1.748 1.147", "N -0.037 1.939 1.525", "Si 1.622 2.464 1.542", "F -3.205 -1.232 0.206", "F -1.593 -2.570 1.119", "O 1.953 0.075 -1.872", "O -1.542 0.527 -0.693", "O 0.431 -0.979 2.056", "O 2.115 -1.836 0.030", "O -0.082 -3.222 -1.061", "O -0.410 -0.641 -2.475", "H 1.639 0.887 -1.432", "H 2.509 1.507 0.837", "H 2.037 2.528 2.967", "H 1.822 3.806 0.939", "H -0.310 -2.509 -1.684", "H 2.102 -0.579 -1.133", "H 0.585 -0.386 -2.359", "H -2.264 -0.057 -0.326", "H -0.968 -0.043 -1.632", "H -0.342 -1.509 1.760", "H 0.203 -0.047 1.856", "H 1.456 -2.434 -0.391", "H 1.612 -1.478 0.802", "H -0.509 1.995 2.428", "H -0.651 -3.047 -0.279", "H -0.702 -0.339 -3.351", "H -2.436 -1.902 0.666"], "intermediate 2": ["F 0.295 2.149 -0.837", "Si -1.079 1.928 0.208", "F -1.661 3.367 -0.337", "F -2.439 1.761 1.228", "N 0.003 1.889 1.573", "Si 1.647 2.458 1.593", "F -3.248 -1.264 0.264", "F -1.516 -2.530 1.096", "O 1.886 0.180 -1.831", "O -1.508 0.586 -0.687", "O 0.500 -0.974 1.935", "O 1.930 -1.673 -0.052", "O 0.032 -3.075 -1.034", "O -0.501 -0.920 -2.673", "H 1.432 0.954 -1.433", "H 2.555 1.547 0.857", "H 2.072 2.487 3.017", "H 1.813 3.826 1.039", "H -0.261 -2.420 -1.711", "H 1.978 -0.888 -0.719", "H 1.173 -0.227 -2.374", "H -2.245 0.050 -0.323", "H -0.916 -0.310 -2.006", "H -0.306 -1.496 1.699", "H 0.257 -0.025 1.818", "H 1.243 -2.321 -0.475", "H 1.427 -1.330 0.787", "H -0.469 1.942 2.476", "H -0.599 -2.958 -0.282", "H -1.035 -0.848 -3.478", "H -2.461 -1.865 0.661"], "saddle 3": ["F -0.431 1.080 2.606", "Si -0.664 1.439 0.949", "F -0.756 3.031 1.326", "F -0.849 1.851 -0.701", "N 0.949 0.729 0.615", "Si 2.219 0.781 1.865", "F -0.855 -2.751 1.983", "F -2.540 -1.369 2.678", "O 0.203 0.720 -2.999", "O -3.072 -0.798 -1.278", "O -2.038 0.518 0.869", "O -0.651 -1.762 -2.151", "O 2.693 1.176 -1.865", "O 0.614 -1.725 0.142", "H -2.721 -0.293 -0.501", "H 1.997 -0.304 2.841", "H 2.268 2.098 2.537", "H 3.499 0.547 1.156", "H 1.340 1.031 -0.289", "H 1.141 0.834 -2.730", "H -2.233 -0.065 1.641", "H 3.170 1.984 -2.110", "H -3.687 -1.444 -0.899", "H -0.283 1.161 -2.274", "H -1.568 -1.510 -1.881", "H -1.728 -2.048 2.352", "H 0.751 -0.540 0.379", "H 3.375 0.488 -1.817", "H -0.293 -0.930 -2.550", "H 0.030 -2.135 0.849", "H 0.120 -1.794 -0.740"], "intermediate 3": ["F 1.509 -2.186 0.898", "Si -0.060 -1.701 1.277", "F 0.070 -2.358 2.764", "F -0.662 -2.674 0.113", "N -1.901 -1.252 1.726", "Si -2.155 0.188 2.789", "F 2.367 3.091 -0.890", "F 2.375 2.489 -3.093", "O 2.618 0.825 0.504", "O 1.113 0.108 -2.991", "O 0.210 -0.104 1.020", "O 2.909 -1.221 -1.377", "O -3.249 -0.606 -0.754", "O -0.983 0.873 -1.272", "H 0.342 0.343 -2.427", "H -2.186 1.380 1.923", "H -3.459 0.001 3.463", "H -1.066 0.242 3.781", "H -2.345 -2.082 2.139", "H 2.889 0.172 -0.183", "H 2.525 1.679 0.017", "H -4.008 -0.026 -0.593", "H 1.590 0.963 -3.102", "H 1.148 0.224 0.846", "H 2.229 -0.813 -1.972", "H 2.375 2.801 -2.000", "H -2.427 -1.089 0.838", "H -2.520 -0.002 -1.033", "H 2.401 -1.749 -0.736", "H -0.570 0.647 -0.406", "H -1.081 1.838 -1.268"], "saddle 4": ["F -2.294 -0.901 -1.880", "Si -0.790 -0.800 -1.231", "F -1.150 -1.576 0.209", "F -0.123 0.189 -2.421", "N -1.076 0.824 -0.269", "Si -1.517 2.319 -1.184", "F 1.437 -0.299 -0.101", "F 3.202 -0.513 -1.605", "O 0.970 -1.700 2.133", "O 0.031 -2.146 -1.764", "O 2.009 -1.786 -3.726", "O 1.423 1.950 1.480", "O -2.618 0.665 2.187", "O -0.123 0.484 3.352", "H -1.753 0.661 0.505", "H -2.476 1.967 -2.247", "H -2.150 3.226 -0.201", "H -0.282 2.921 -1.715", "H 2.420 -0.421 -0.936", "H 1.249 -1.215 1.320", "H 0.169 -2.161 1.833", "H -0.195 1.022 0.226", "H 0.627 -2.013 -2.531", "H 2.465 -2.619 -3.918", "H 2.563 -1.346 -3.046", "H 0.917 1.566 2.228", "H 1.651 1.170 0.936", "H -3.098 -0.162 2.340", "H -1.778 0.569 2.695", "H 0.280 -0.360 3.019", "H 0.010 0.483 4.312"], "intermediate 4": ["F 0.150 3.002 -2.208", "Si -0.219 1.929 -0.965", "F -0.784 3.185 0.026", "F 0.287 0.597 -1.902", "N -0.551 0.672 0.510", "Si -1.199 1.319 2.057", "F 1.358 2.101 -0.319", "F -2.714 -0.405 -2.417", "O 0.303 -2.857 0.288", "O 2.997 -0.004 0.500", "O 1.907 -1.533 -1.581", "O 1.480 -1.359 2.355", "O -1.860 1.644 -1.564", "O -2.218 -1.748 -0.033", "H -1.192 -0.079 0.196", "H -2.513 1.933 1.792", "H -1.370 0.164 2.967", "H -0.225 2.265 2.631", "H 0.325 0.174 0.703", "H 0.858 -2.512 -0.445", "H 0.665 -2.399 1.081", "H 2.516 0.818 0.277", "H 2.790 -0.598 -0.254", "H 1.329 -0.782 -1.835", "H 2.307 -1.855 -2.403", "H 2.098 -0.854 1.769", "H 2.051 -1.860 2.956", "H -2.544 2.208 -1.177", "H -2.337 0.503 -2.044", "H -2.356 -1.467 -0.958", "H -1.339 -2.197 -0.003"], "saddle 5": ["F 2.361 0.263 -1.669", "Si 2.100 -0.880 -0.429", "F 3.023 0.070 0.553", "F 3.165 -1.950 -1.067", "N 0.346 1.269 0.587", "Si 0.161 1.227 2.303", "F 1.781 -1.853 0.927", "F -2.706 -0.082 1.065", "O 1.180 2.494 -2.678", "O -0.106 -3.136 2.435", "O -1.505 -2.003 0.409", "O -0.725 0.408 -2.767", "O 0.577 -1.235 -1.016", "O -2.844 1.327 -1.225", "H 0.867 2.051 0.193", "H 1.445 1.688 2.889", "H -0.920 2.098 2.848", "H -0.118 -0.154 2.758", "H -0.471 1.082 0.007", "H 1.705 1.810 -2.216", "H 0.925 3.122 -1.985", "H -0.009 -4.098 2.364", "H 0.687 -2.765 1.997", "H -0.704 -1.716 -0.127", "H -1.124 -2.472 1.196", "H -1.492 0.718 -2.228", "H -0.146 1.199 -2.834", "H 0.196 -0.631 -1.704", "H -2.142 -0.971 0.784", "H -2.687 2.260 -1.013", "H -2.819 0.863 -0.357"], "the products' complex": ["F 1.290 -1.630 2.382", "Si 1.592 -0.019 2.197", "F 3.106 -0.423 1.522", "F 2.373 0.742 3.419", "N -1.618 0.618 0.286", "Si -2.746 0.597 1.699", "F 0.114 0.311 2.961", "F 2.147 0.754 -1.448", "O 0.643 -2.947 -0.157", "O 2.927 -1.685 -1.016", "O -1.800 2.636 -1.694", "O -1.579 -1.771 -1.202", "O 0.158 1.282 -2.988", "O 1.086 0.789 0.858", "H -1.675 -0.267 -0.279", "H -2.446 1.777 2.529", "H -4.104 0.681 1.122", "H -2.548 -0.679 2.407", "H -0.606 0.708 0.564", "H 0.689 -2.714 0.786", "H 1.452 -2.522 -0.541", "H 2.628 -0.776 -1.295", "H 3.249 -1.518 -0.113", "H -1.453 3.480 -1.369", "H -1.051 2.225 -2.202", "H -2.319 -2.369 -1.018", "H -0.780 -2.226 -0.827", "H 0.952 1.086 -2.406", "H 0.519 1.689 -3.789", "H 1.597 0.766 -0.009", "H -1.794 1.407 -0.381"], "saddle 6": ["F 2.076 1.195 -1.256", "Si 2.200 -0.350 -0.515", "F 3.333 0.284 0.587", "F 3.428 -0.808 -1.570", "N 0.795 0.248 0.753", "Si 1.272 1.316 2.118", "F 2.217 -1.835 0.290", "F -2.699 -0.818 -1.313", "O -2.861 -0.102 1.194", "O -0.973 -1.937 1.843", "O -0.874 -2.396 -0.791", "O -0.974 0.662 -2.689", "O 0.931 -0.974 -1.577", "O 0.011 2.975 -1.421", "H 0.043 0.693 0.214", "H 2.096 0.537 3.060", "H 1.959 2.510 1.594", "H 0.015 1.729 2.789", "H 0.357 -0.599 1.147", "H -2.471 0.780 1.285", "H -2.831 -0.304 0.218", "H -1.231 -2.585 2.515", "H -1.726 -1.294 1.762", "H 0.023 -1.776 -1.132", "H -0.862 -2.390 0.207", "H -0.814 1.510 -2.222", "H -1.676 0.190 -2.173", "H 0.393 -0.299 -2.063", "H -1.680 -1.792 -1.036", "H 0.820 2.439 -1.288", "H -0.296 3.191 -0.528"], "intermediate 5": ["F -1.567 -2.589 2.488", "Si -1.542 -1.469 1.232", "F -1.207 -2.668 0.095", "F -3.213 -1.624 0.992", "N -1.492 -0.169 -0.221", "Si -3.030 0.220 -1.060", "F 1.966 -1.858 -0.241", "F -1.755 -0.179 2.299", "O 3.253 0.347 0.296", "O 0.611 -0.791 -2.177", "O 1.318 1.032 2.170", "O 0.265 -1.255 1.446", "O 1.670 1.711 -1.572", "O -0.151 2.435 0.311", "H -1.093 0.720 0.126", "H -2.692 1.212 -2.109", "H -3.563 -0.999 -1.697", "H -3.971 0.827 -0.101", "H 0.489 2.287 -0.435", "H 2.870 -0.550 0.085", "H 4.213 0.230 0.353", "H 1.264 0.896 -1.945", "H 0.593 -1.325 -2.984", "H 0.603 -0.371 1.797", "H 2.129 0.890 1.631", "H 0.933 -1.566 0.725", "H 1.170 -1.291 -1.519", "H 2.351 1.353 -0.959", "H -0.810 -0.487 -0.935", "H -0.395 3.372 0.281", "H 0.783 1.658 1.629"], "saddle 7": ["F 2.926 0.289 -1.489", "Si 2.554 -0.977 -0.437", "F 3.310 -0.130 0.765", "F 3.709 -1.975 -1.035", "N 0.518 0.990 0.801", "Si 0.962 2.592 0.348", "F 2.037 -2.071 0.735", "F -2.352 -0.030 0.060", "O -2.275 -0.222 2.698", "O -0.850 -2.526 2.358", "O -1.040 -2.058 -0.202", "O 0.220 0.430 -3.182", "O 1.112 -1.257 -1.258", "O -2.038 1.475 -2.055", "H -0.406 0.653 0.528", "H 0.866 2.726 -1.125", "H 0.115 3.677 0.932", "H 2.355 2.843 0.792", "H 0.724 0.688 1.752", "H -1.726 0.500 3.038", "H -2.345 -0.054 1.724", "H -1.377 -3.281 2.663", "H -1.368 -1.720 2.617", "H -0.128 -1.764 -0.602", "H -0.898 -2.339 0.763", "H -0.584 0.854 -2.784", "H 0.846 1.158 -3.311", "H 0.867 -0.615 -1.975", "H -1.633 -1.191 -0.136", "H -1.918 2.390 -1.760", "H -2.182 0.948 -1.225"], "intermediate 6": ["F -0.392 2.794 1.861", "Si -0.242 1.120 1.768", "F 1.216 1.149 2.625", "F -1.134 0.904 3.195", "N -0.005 -0.828 1.663", "Si -1.049 -1.847 2.716", "F -2.272 -0.044 -1.286", "F 1.735 -1.385 -2.356", "O -0.123 2.323 -1.968", "O -1.707 0.974 0.796", "O 0.700 1.269 0.234", "O 2.757 -0.100 -0.424", "O -0.389 -2.034 -0.958", "O 0.561 0.434 -3.754", "H 0.978 -1.027 1.886", "H -0.643 -1.665 4.122", "H -0.811 -3.252 2.311", "H -2.460 -1.496 2.477", "H 0.408 -1.812 -1.509", "H 0.398 3.112 -2.181", "H 0.116 1.651 -2.666", "H -2.518 1.161 1.289", "H -2.007 0.402 -0.385", "H 1.535 0.719 0.021", "H 0.334 1.701 -0.610", "H 2.402 -0.650 -1.193", "H 3.012 -0.737 0.260", "H -0.119 -1.167 0.684", "H -1.075 -1.394 -1.233", "H -0.218 0.018 -4.152", "H 1.014 -0.295 -3.234"], "saddle 8": ["F -0.380 2.998 1.216", "Si -0.449 1.387 1.445", "F 0.721 1.040 2.551", "F -1.574 1.427 2.669", "N 0.916 1.083 0.105", "Si 2.646 1.344 0.543", "F -3.143 -1.099 0.919", "F 0.574 -1.337 -1.327", "O 0.133 2.671 -2.250", "O -1.602 0.712 0.428", "O -0.449 -1.528 2.238", "O 1.683 -2.476 0.729", "O -1.600 -2.877 -0.838", "O -1.217 0.282 -2.209", "H 0.695 1.704 -0.702", "H 2.756 2.637 1.244", "H 3.393 1.391 -0.734", "H 3.110 0.214 1.365", "H -0.805 -2.313 -0.991", "H 0.831 2.677 -2.923", "H -0.412 1.880 -2.457", "H -2.534 -0.314 0.759", "H -1.446 0.602 -0.549", "H 0.294 -1.923 1.726", "H -1.252 -1.870 1.818", "H 1.314 -2.097 -0.115", "H 1.670 -3.436 0.605", "H 0.817 0.126 -0.303", "H -2.189 -2.328 -0.293", "H -1.968 -0.154 -2.639", "H -0.533 -0.424 -2.032"], "saddle 9": ["F -1.456 1.297 2.785", "Si -0.346 1.413 1.542", "F 0.872 1.132 2.621", "F -0.403 3.040 1.412", "N 1.027 1.285 0.183", "Si 2.682 1.916 0.535", "F -2.209 -2.591 0.879", "F -3.540 -0.728 1.030", "O 1.317 0.399 -3.121", "O -1.375 0.735 0.430", "O -0.023 -1.431 2.004", "O 1.622 -1.330 -0.876", "O -0.817 -2.411 -1.441", "O -1.346 0.224 -2.232", "H 0.659 1.721 -0.672", "H 2.564 3.178 1.288", "H 3.338 2.151 -0.770", "H 3.400 0.877 1.296", "H -1.121 -1.559 -1.823", "H 1.659 -0.207 -2.435", "H 0.360 0.438 -2.910", "H -2.214 0.341 0.756", "H -1.382 0.500 -1.281", "H -0.810 -1.896 1.642", "H -0.148 -1.448 2.964", "H 0.776 -1.829 -1.020", "H 2.214 -1.933 -0.404", "H 1.139 0.282 -0.085", "H -1.342 -2.512 -0.614", "H -2.152 0.572 -2.642", "H -2.941 -1.627 0.959"]}, "notes_on_the_results": {"doubts": ["For saddle 1: the surface is so flat that the vibrations don't confirm it as a saddle.", "The highest point of the climb is the reactants' complex, and no saddle, so the barrier is only a rough one."]}, "run_times": ["search by a learned potential (OrbMol-v2) plus a model of solvation (31 atoms): 1,061 s on 32 vCPUs (AMD EPYC).", "convergence of saddles, with the descents to their ends, by B3LYP-D4 in C-PCM water, in PySCF, 18 runs (31 atoms): 277 to 1,362 s each on 16 vCPUs (AMD EPYC, Intel Xeon).", "relaxation of the lowest candidates by B3LYP-D4 in C-PCM water, in PySCF, 11 runs (31 atoms): 319 to 657 s each on 16 vCPUs (AMD EPYC, Intel Xeon).", "vibrations by B3LYP-D4 in C-PCM water, in PySCF, 18 runs (31 atoms): 601 to 1,077 s each on 32 vCPUs (AMD EPYC, Intel Xeon).", "def2-TZVPD single points in PySCF, in four functionals in SMD water, and in ωB97M-V also in C-PCM and a vacuum, 23 runs (31 atoms): 775 to 1,096 s each on 8 vCPUs (AMD EPYC, Intel Xeon).", "search by a learned potential (OrbMol-v2) plus a model of solvation, 4 runs (2 to 10 atoms): 11 to 213 s each on 4 vCPUs (AMD EPYC, Intel Xeon).", "relaxation of the lowest candidates by B3LYP-D4 in C-PCM water, in PySCF, 6 runs (2 to 21 atoms): 12 to 281 s each on 4 vCPUs (AMD EPYC, Intel Xeon).", "vibrations by B3LYP-D4 in C-PCM water, in PySCF, 4 runs (2 to 10 atoms): 7 to 110 s each on 4 vCPUs (AMD EPYC).", "search by a learned potential (OrbMol-v2) plus a model of solvation, 2 runs (21 atoms): 383 to 1,103 s each on 16 vCPUs (AMD EPYC, Intel Xeon).", "vibrations by B3LYP-D4 in C-PCM water, in PySCF, 2 runs (21 atoms): 340 to 367 s each on 16 vCPUs (AMD EPYC, Intel Xeon).", "def2-TZVPD single points in PySCF, in four functionals in SMD water, and in ωB97M-V also in C-PCM and a vacuum, 6 runs (2 to 21 atoms): 11 to 374 s each on 4 vCPUs (AMD EPYC, Intel Xeon)."]}